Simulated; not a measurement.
{"formula": "MnV5Cl12", "space_group": "C2/m", "property": "magnetic ground state among collinear orders", "method": {"name": "r²SCAN+U+rVV10 (U = 1.7 eV on Mn and 1 eV on V)", "program": "dft", "known_error": "On oxides and halides with a U in our tests, it told rightly whether a magnet has a net moment or is an antiferromagnet in 158 of 184, missed measured ordered moments by 0.3 μB on average, and gave an order to 10 of 11 that really have none. Its competing phases and elements may have used any of our builds. Put on one zero, their energies agreed within 0.13 meV per atom in nine of ten, but about one magnetic run in fifty ended in another state."}, "notes": ["The moments are spins alone, and a site's is that within a sphere whose radius is about 0.4 of its atom's shortest bond.", "A label such as V1 counts that element's sites, in the structure's order.", "In our tests on five chlorides and bromides, the gap in r²SCAN with a U was up to 1.5 eV too narrow."], "caution": "Some of these results are doubtful; see the notes after them.", "structure": {"cell": {"a": 6.271, "b": 10.757, "c": 11.814, "beta": 100.37}, "sites": [["Mn", "2a", 0, 0, 0], ["V", "2d", 0, 0.5, 0.5], ["V", "4g", 0, 0.3337, 0], ["V", "4h", 0, 0.1666, 0.5], ["Cl", "4i", 0.1278, 0, 0.381], ["Cl", "4i", 0.2959, 0, 0.8794], ["Cl", "8j", 0.1279, 0.3333, 0.3812], ["Cl", "8j", 0.2111, 0.1693, 0.1201]], "relaxed_in": "r²SCAN+U+rVV10 (U = 1.7 eV on Mn and 1 eV on V)", "starting_structure": "a calculated one from the Alexandria database"}, "values": {"magnetic_order": "antiferromagnetic", "kind_of_order_is_decided_in_this_method": true, "net_moment_μB_per_formula_unit": 0.0, "site_moments_μB": {"Mn": [4.47, -4.47], "V1": [2.48, -2.48], "V2": [2.48, -2.48], "V3": [2.48, -2.48]}, "list_of_orders": [{"order": "spins opposed in half of the Mn–V2 pairs at 3.64 Å, half of the V1–V3 pairs at 3.64 Å and half of the Mn–V3 pairs at 6.12 Å", "energy_meV_per_magnetic_atom": -18.2}, {"order": "spins opposed in half of the Mn–V2 pairs at 3.64 Å, all of the V1–V3 pairs at 3.64 Å and none of the Mn–V3 pairs at 6.12 Å", "energy_meV_per_magnetic_atom": -18.2}, {"order": "spins opposed in half of the Mn–V2 pairs at 3.64 Å, all of the V1–V3 pairs at 3.64 Å and all of the Mn–V3 pairs at 6.12 Å", "energy_meV_per_magnetic_atom": -18.2}, {"order": "the ground state's order (spins opposed in 2/3 of the Mn–V2 pairs at 3.64 Å, 2/3 of the V1–V3 pairs at 3.64 Å and half of the Mn–V3 pairs at 6.12 Å)", "energy_meV_per_magnetic_atom": -17.5}, {"order": "spins opposed in all of the Mn–V2 pairs at 3.64 Å, all of the V1–V3 pairs at 3.64 Å and all of the Mn–V3 pairs at 6.12 Å", "energy_meV_per_magnetic_atom": -16.3}, {"order": "Mn opposed to V (spins opposed in all of the Mn–V2 pairs at 3.64 Å, none of the V1–V3 pairs at 3.64 Å and all of the Mn–V3 pairs at 6.12 Å)", "energy_meV_per_magnetic_atom": -6.1}, {"order": "parallel spins", "energy_meV_per_magnetic_atom": 0}]}, "ground_state": {"method": "r²SCAN+U+rVV10", "program": "dft", "energy_above_hull_meV_per_atom": 1}, "notes_on_the_results": {"notes": ["By their coarse meshes of k-points, the list's energies can be several meV off.", "Spins are opposed in all of the V2–V2 pairs at 3.58 Å and in all of the V3–V3 pairs at 3.59 Å. The spins form alternating (1 1 −1) layers, 1.7 Å apart.", "This is the lowest state found from 50 collinear starts. The list's distances and energies, per Mn or V atom, are from rougher runs with fewer k-points, on the structure relaxed from parallel spins. With the two compared states relaxed and with the full k-points, this state lies 24 meV per Mn or V atom below parallel spins. The order that is lowest in the list ends 1.0 meV per Mn or V atom above this one. The list leaves out further states, from −17.5 up.", "By our own fit to the orders' energies, the couplings compete. So a non-collinear order, which this search leaves out, may be lower on the undistorted crystal, although this order's distortion can make up for that.", "In its magnetic order, a distortion strains the crystal by up to 0.9% and shifts atoms by up to 0.02 Å, which is averaged out in the structure that is given."]}}